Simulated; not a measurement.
{"formula": "AgS2IO8", "space_group": "C2/m", "property": "spin–orbit splittings at the band edges", "method": {"name": "r²SCAN with spin–orbit coupling", "program": "dft", "known_error": "In our tests on 11 semiconductors with no atom heavier than tellurium, r²SCAN's split-off energies were typically 5% under the measured ones (in Carrier and Wei, arXiv:cond-mat/0403409), while its gaps are usually too narrow, and its spin splittings have had only one test against measurement (Sakano et al., arXiv:1205.3005)."}, "notes": ["The bands, and so the gap, were made self-consistent with spin–orbit coupling, with no atom moved.", "The crystal has an inversion, which with time reversal keeps every level twofold, so no band's spins are split.", "Coordinates of k are in the reciprocal axes of the conventional cell.", "The remaining notes are on the crystal's structure and ground state.", "r²SCAN+rVV10 puts Cu's and Ag's filled d levels too high, so such a compound's gap is typically 0.8 to 1.5 eV too narrow, and can close.", "With spin–orbit coupling a gap in r²SCAN+rVV10 is usually too narrow, so it needn't be nearer the real one than the gap without."], "caution": "The crystal's structure or ground state is in some doubt; see the notes after the results.", "structure": {"cell": {"a": 9.578, "b": 5.223, "c": 7.788, "beta": 121.98}, "sites": [["Ag", "2a", 0, 0, 0], ["S", "4i", 0.3963, 0, 0.2027], ["I", "2c", 0, 0, 0.5], ["O", "4i", 0.2772, 0, 0.2635], ["O", "4i", 0.3356, 0, 0.9897], ["O", "8j", 0.0136, 0.2695, 0.2998]], "relaxed_in": "r²SCAN+rVV10", "starting_structure": "a guess, made by putting other elements into another crystal's structure, and relaxing or resizing it with learned potentials"}, "values": {"r²SCAN_gap_without_the_coupling_eV": 1.89, "r²SCAN_gap_with_the_coupling_eV": 1.77, "valence_top_at": "Γ", "conduction_bottom_at": "zone-boundary point k = (1, 0, 0)", "valence_spin_splitting_meV": 0, "valence_spin_splitting_coefficient_α_eV_Å": 0, "conduction_spin_splitting_meV": 0, "conduction_spin_splitting_coefficient_α_eV_Å": 0}, "ground_state": {"method": "r²SCAN+rVV10", "program": "dft", "energy_above_hull_meV_per_atom": 0, "magnetic_order": "none"}, "notes_on_the_results": {"notes": ["Without the coupling, neither edge is a threefold level that lies clear of the other bands, so no split-off energy is given.", "The remaining notes are on the crystal's structure and ground state.", "The crystal's relaxation began in space group C2 with 12 atoms in the primitive cell, and ended within 0.03 Å of the higher symmetry of space group C2/m.", "The crystal's strongest bonds, judged by their lengths, formed layers before its relaxation, and now form a three-dimensional network."]}, "run_times": {"this_property": ["r²SCAN single point, 2 runs (12 atoms): 18 s (60 k-points) and 49 s (240 k-points) on 4 vCPUs (Intel Xeon).", "r²SCAN single point with band energies (12 atoms, 60 k-points, bands at 113 k-points): 13 s on 16 vCPUs (Intel Xeon).", "r²SCAN single point with band energies, 2 runs (12 atoms, 60 k-points): 19 s (bands at 11 k-points) and 29 s (bands at 37 k-points) on 4 vCPUs (Intel Xeon).", "r²SCAN+SOC single point with band energies (12 atoms, 60 k-points, with a search for the band edges over many further k-points): 29 s on 16 vCPUs (Intel Xeon).", "Together these used 19 vCPU-minutes."]}}